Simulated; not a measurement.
{"formula": "CaIrAl", "space_group": "Pbcm", "property": "plasma frequency and Fermi velocity", "method": {"name": "r²SCAN", "program": "The DFT code and BoltzTraP2 26.3.1", "known_error": "In our tests on 28 metals, its plasma frequencies missed the measured ones by 13% in the median and were mostly too high, most of all in the magnets Fe and FeSn, at 1.7 and 2.6 times the measured."}, "notes": ["BoltzTraP2 interpolated the bands from 2592 irreducible k-points. The sums over the Fermi surface are at 300 K, without spin–orbit coupling. The plasma frequency is Drude's, unscreened. All electrons are taken to have one mean free path λ, which isn't calculated. Correlations that make electrons heavier are left out."], "structure": {"cell": {"a": 5.732, "b": 7.484, "c": 5.653}, "sites": [["Ca", "4d", 0.131, 0.0995, 0.25], ["Ir", "4d", 0.3712, 0.4822, 0.25], ["Al", "4c", 0.5903, 0.25, 0]], "relaxed_in": "r²SCAN", "starting_structure": "a calculated one, made by putting other elements into a structure from the Materials Project or the Crystallography Open Database and relaxing it with the learned potential PET-OMat"}, "values": {"plasma_frequency_eV": 3.19, "rms_fermi_velocity_1e5_m_per_s": 4.6, "resistivity_times_mean_free_path_1e-16_ohm_m2": 23.6, "lowest_plasma_frequency_eV": 1.87, "highest_plasma_frequency_eV": 3.95, "resistivity_times_mean_free_path_along_best_axis_1e-16_ohm_m2": 16.8, "resistivity_times_mean_free_path_along_worst_axis_1e-16_ohm_m2": 55.9}, "ground_state": {"method": "r²SCAN", "program": "dft", "energy_above_hull_meV_per_atom": 35, "magnetic_order": "none"}, "notes_on_the_results": {"notes": ["The plasma frequency is 3.95 eV along b, 3.39 along c and 1.87 along a, with a root mean square of 3.19. On their own k-mesh, these sums have 0.37 states per eV and atom at the Fermi level.", "The resistivity times λ is 16.8 × 10⁻¹⁶ Ω m² along b, 20.0 along c and 55.9 along a, with a harmonic mean of 23.6.", "The remaining notes are on the crystal's structure and ground state.", "The crystal lies 35 meV per atom above another structure of this formula, one from our own calculations in space group P4/nmm."]}, "run_times": {"this_property": ["r²SCAN single point with band energies, 10 runs (12 atoms, 200 k-points): from 12 s (bands at 66 k-points) to 41 s (bands at 1,296 k-points) on 16 vCPUs (AMD EPYC), summing to 3.5 min.", "BoltzTraP2, band interpolation and Boltzmann transport, 5 runs (12 atoms): from 3 s (6 bands, 66 irreducible k-points) to 53 s (5 bands, 2,592 irreducible k-points) on 4 vCPUs (AMD EPYC), summing to 72 s.", "Together these used 61 vCPU-minutes."]}}